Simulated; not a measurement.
{"formula": "AsP3", "space_group": "Cm", "property": "orbital make-up of the electronic states", "method": {"name": "r²SCAN+rVV10, with Löwdin's projections of the states", "program": "our DFT code", "known_error": "In our tests on 61 crystals, our DFT code and VASP agreed within 0.05 eV on a centre and 1 point on a share nine times in ten, but another choice of orbitals often changes a share by 10 to 60% of itself, and typically moves a centre by 0.1 eV, or by 0.3 for an early metal's d and 0.7 for a metal's p."}, "notes": ["Our DFT code projects the states on free atoms' orbitals, made orthogonal by Löwdin's method, and our own script averages over energy, so counts and shares are approximate.", "A shell's centre is the mean energy of the middle 80% of its filled states, over all its element's atoms, and its marks are the means around their 10% and 90% points. Its count includes its share of the bonds, so a formally empty shell has one too.", "Energies are from the valence-band top, and states are counted down to −17 eV. A shell may have gaps between its marks, so its centre is a mean and needn't be a level. Weight in a distant band can pull a mark far out, and the centre too.", "The shares of the highest filled and the lowest empty state are means over any states that are degenerate with them. Those within 0.3 eV can differ, since a flatter band nearby can outweigh that state.", "The rest of the states lies in shells that aren't named, such as most elements' outer s, or in no orbital, as between the atoms."], "caution": "The crystal's structure or ground state is in some doubt; see the notes after the results.", "structure": {"cell": {"a": 10.798, "b": 3.388, "c": 4.524, "beta": 91.86}, "sites": [["As", "2a", 0, 0, 0], ["P", "2a", 0.209, 0, 0.1915], ["P", "2a", 0.5108, 0, 0.6492], ["P", "2a", 0.708, 0, 0.5155]], "relaxed_in": "r²SCAN+rVV10", "starting_structure": "a calculated one from the Alexandria database"}, "values": {"filled_shells": {"As 4s": {"electrons_per_atom": 1.7, "centre_eV": -11.27, "lower_mark_eV": -15.1, "upper_mark_eV": -4.0}, "As 4p": {"electrons_per_atom": 3.1, "centre_eV": -4.66, "lower_mark_eV": -10.7, "upper_mark_eV": -1.8}, "P 3p": {"electrons_per_atom": 3.3, "centre_eV": -4.74, "lower_mark_eV": -11.0, "upper_mark_eV": -1.7}}, "shares_within_0.3_eV_of_the_valence_band_top_percent": {"P 3p": 61, "As 4p": 25, "As 4s": 3, "the rest": 11}, "shares_within_0.3_eV_of_the_conduction_band_bottom_percent": {"P 3p": 60, "As 4p": 17, "As 4s": 4, "the rest": 19}, "shares_of_the_highest_filled_state_percent": {"P 3p": 46, "As 4p": 37, "the rest": 17}, "shares_of_the_lowest_empty_state_percent": {"P 3p": 74, "As 4s": 7, "As 4p": 5, "the rest": 15}}, "ground_state": {"method": "r²SCAN+rVV10", "program": "our DFT code", "energy_above_hull_meV_per_atom": 29, "magnetic_order": "none"}, "notes_on_the_results": {"notes": ["The remaining notes are on the crystal's structure and ground state.", "In r²SCAN+rVV10, a gap as narrow as this crystal's is often half the real one, or less."]}, "run_times": {"this_property": ["Our DFT code, r²SCAN+rVV10 single point with density of states (4 atoms, 567 k-points, 3,468-point k-mesh for the density of states): 28 s on 16 vCPUs (AMD EPYC)."]}}